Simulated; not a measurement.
{"formula": "BaSnTe2F", "space_group": "P4/nmm", "property": "optical response and colour of a metal", "method": {"name": "r²SCAN+rVV10", "program": "dft", "known_error": "In our tests on 21 metals, its reflectance near 633 nm missed the measured one by 4 percentage points in the median, but by 19 to 28 in copper, TiN and AuAl₂, and in an earlier test by 38 in VN."}, "notes": ["The spectrum is that of independent particles, without local fields or spin–orbit coupling. The free electrons' damping isn't calculated, but taken as 0.1 eV. The transitions between bands are smeared by 0.1 eV, and their lifetimes, which would smooth peaks and dips, are left out.", "A reflectance is a flat surface's at normal incidence, and the colour is that of its mirror reflection in daylight. They and ε are means over polarisations. The film is free-standing and has that mean ε, and the sunlight is AM1.5G. The sphere is far smaller than the wavelength, and a value for a range is a mean over photon energy. The dip is the lowest clear local minimum from 390 to 750 nm, and its place is only rough.", "The lowest plasmon is taken as the first energy at which ε₁ rises through zero with an ε₂ under 2, or under 5 if that zero is sharp. The strongest peak of energy loss can lie far higher. Over 8 eV ε₁ often grazes zero, so the plasmon can be many eV wide, and another zero could have counted. Its energy hasn't been tested against measurement."], "values": {"unscreened_plasma_energy_of_free_electrons_eV": 2.39, "least_unscreened_plasma_energy_over_polarisations_eV": 0.11, "polarisation_of_plasmon_and_onset": "across c", "lowest_plasmon_eV": 12.96, "interband_onset_eV": 0.34, "reflectance_percent": {"450 nm": 50, "550 nm": 43, "633 nm": 39, "650 nm": 40}, "permittivity_at_633_nm": {"ε1": 6.7, "ε2": 12}, "dip_in_reflectance": {"wavelength_nm": 600, "reflectance_percent": 35}, "interband_ε2": {"0.5 eV": 2.3, "0.75 eV": 3.9, "1 eV": 11, "1.25 eV": 7.9, "1.5 eV": 10, "2 eV": 11, "3 eV": 8.3, "5 eV": 5.1}, "colour_CIELAB": {"L*": 71, "a*": -7, "b*": -8, "C*": 11}, "sunlight_absorbed_by_an_opaque_piece_percent": 58, "daylight_through_a_10_nm_film_percent": 31, "width_of_hyperbolic_range_eV": 0.26, "absorption_of_a_small_sphere_in_water_um2_per_um3": {"400 to 700 nm": 15, "700 to 1350 nm": 4.6}, "mean_interband_ε2_from_800_to_2500_nm": 7.5}, "structure": {"origin_choice": 2, "cell": {"a": 4.456, "c": 14.656}, "sites": [["Ba", "2c", 0.25, 0.25, 0.0993], ["Sn", "2c", 0.25, 0.25, 0.6012], ["Te", "2c", 0.25, 0.25, 0.3884], ["Te", "2c", 0.25, 0.25, 0.7926], ["F", "2a", 0.75, 0.25, 0]], "relaxed_in": "r²SCAN+rVV10", "starting_structure": "a calculated one from the Alexandria database"}, "ground_state": {"method": "r²SCAN+rVV10", "program": "dft", "energy_above_hull_meV_per_atom": 55, "magnetic_order": "none"}, "notes_on_the_results": {"notes": ["The free electrons' plasma energy is 2.39 eV (2.9 across c and 0.1 along c). The plasmon is given for light polarised across c, where the crystal conducts best. That polarisation's ε₁ first rises through zero at 0.69 eV, but with an ε₂ of 6.0 that is too damped to count as a plasmon. The lowest zero that is sharp, or has little loss, is the plasmon at 12.96 eV.", "Up to 8 eV, the mean ε₂ of the transitions between bands has local peaks of 14 at 1.8 eV, 23 at 2.4 eV and 8.9 at 3.8 eV. For light polarised across c, the ε₂ of the transitions between bands first reaches 1 at 0.34 eV. A clear window, in which it stays under 1 just above the plasmon, is looked for only where the plasmon lies under 5 eV.", "At 633 nm, depending on the polarisation, it reflects 37% across c and 42% along c, a contrast of 5 points.", "Between 0.5 and 5 eV, a small sphere of it in water absorbs with its most prominent peak at 4.08 eV, where its cross-section for each volume is 63 μm² per μm³ and ε is −0.62 + 3.4i for the polarisation that absorbs most. The sphere's plasmon needs ε₁ near −3.5 and a small ε₂.", "From 0.3 eV, the lowest energy that is looked at, to 0.56 eV the crystal is hyperbolic: ε₁ is negative for one polarisation and positive for another, and in both larger in size than ε₂. The loss matters least at 0.33 eV, where ε is −54 + 23i across c and 17 + 0.14i along c. Its upper end is set by the negative ε₁, and just beyond it ε is −8.0 + 8.2i across c."]}, "run_times": {"this_property": ["r²SCAN+rVV10 single point with independent-particle optics (10 atoms, 196 k-points, 98-point k-mesh for the optics, 153 bands, k·p interpolation between the k-points): 49 s on 4 vCPUs (Intel Xeon)."]}}